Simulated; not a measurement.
{"title": "Selective deposition: binding and first reactions of Hf(OtBu)₄ [tetrakis(tert-butoxo)hafnium] on bare NiAl(110)", "notation": "A star marks what is bound to the surface. OtBu is tert-butoxo.", "series": [{"series": "Selective deposition: Hf(OtBu)₄ [tetrakis(tert-butoxo)hafnium] on each surface", "what_changes": "the surface"}, {"series": "Selective deposition: each precursor on bare NiAl(110)", "what_changes": "the precursor"}], "method": {"slab": "The slab was cut from the bulk crystal, with 4 atomic layers. The lowest 2 are held at the bulk's places. For this record DFT relaxed all but the 32 held atoms of the slab's 64 (Al₃₂Ni₃₂), in a periodic cell of 11.43 by 9.90 Å at 125° (0.92 nm²) that is 30 Å high.", "dft": "Plane-wave PAW DFT, with a cutoff of 540 eV (around which the plane waves fade out), a 3×3 mesh of k-points centred on Γ, Gaussian smearing of 0.2 eV and a dipole correction. Each gas is one molecule in a box, at the same cutoff. Structures were converged on r²SCAN+rVV10's own forces, to 0.03 eV/Å unless a doubt says otherwise, by our optimiser, in which a learned potential only chooses the next point. Each energy is then a single point with a search for lower electronic states, magnetic ones included. The values in optB88-vdW, rev-vdW-DF2 and RPBE are such single points on r²SCAN+rVV10's structures, and not those methods' own minima or saddles. RPBE has no dispersion term, so can put a state that dispersion binds, as it does a large adsorbed molecule, far too high.", "search_for_poses": "Poses of the whole molecule were proposed by the learned potential PET-MAD-S 1.6.0 and another learned potential, from 240 starts and by brief heating. DFT relaxed 4 of the lowest. The bound state is the lowest that stayed whole, of those and of the reactions' own starts, and a lower one may exist.", "search_for_reactions": "The sorts of reaction were chosen by rule, from the molecule's groups and the face's sites. Each was searched with the potential PET-MAD (PET-MAD-S 1.6, learned from r²SCAN without spin), with D3(BJ) added, from many docked starts at a few sites of each kind and from the lowest poses, by climbing from half-made bonds and by driving them. DFT followed the likeliest paths of the likeliest sorts, going by their tops and by how firmly their products are held. A product is its own path's, and a lower one may lie at another site. A saddle has a negative curvature in DFT, and was followed down on both sides. No barrier was searched for between the gas, the bound state and a path's own start. A lower path, or another reaction altogether, may exist.", "warnings": "The optimiser's points go through the program's interface for dynamics, which can warn of a trajectory's energy whenever the search jumps to an unrelated structure. A real change of electronic state at a given structure shows against its single point, and is then listed as a doubt.", "states": "All of these are r²SCAN+rVV10's, unless a key names another method. An atom's number is its place in the cell, and a bonded neighbour is any atom within about 1.3 times the sum of the covalent radii, which at a saddle can be a mere contact. Energies count from the surface before the step, with any arriving gas far away. An imaginary wavenumber is from DFT's curvature along a direction that the optimiser's model gave, so its size is a lower limit. Where a molecule has no bound empty level, its LUMO is a state of its box. The dipole is the whole cell's, and is positive where its positive end is on top. Lists of vibrations hold the other atoms still, and so can give a smaller imaginary one. Positions are those of the molecule and the atoms that hold it, with the vacuum along +z."}, "known_errors": ["This method's transition states missed our check against measurements: r²SCAN+rVV10 put 18 of 19, mostly of small molecules on silicon and metals, lower against the gas than experiments do, and was off by 0.38 eV on average (76% of their mean size, or 3.7 decades in a rate at 250 °C), and rev-vdW-DF2 by 0.30 eV (59%). A second check judged r²SCAN+rVV10's mean errors by pass marks that we fixed beforehand. Its measurements are mostly of small molecules, and its desorptions mostly of weakly bound ones, near 200 K. The 55 free-energy barriers to desorption from metals were 22% off, mostly too high, which passes, but is no better than guessing one value for all (rev-vdW-DF2 was 30% off, mostly too low, and misses). Without Au and Ag r²SCAN+rVV10's error is 32%, which would miss. The 31 on bare oxides and graphite were 18% off, which passes (rev-vdW-DF2 was 29% off, and misses). The 20 prefactors of desorption were 1.5 decades off, mostly too high, which only just passes, but is no better than guessing one value for all. The 16 free-energy barriers to a first reaction on metals were 26% off, mostly too low, which misses (rev-vdW-DF2 was 26% off, mostly too low, and misses). The 14 free-energy barriers to a layer's decomposition on metals were 51% off, mostly too high, which misses, and is no better than guessing one value for all (rev-vdW-DF2 was 50% off, and misses). The worst was four times too high, in a perfect layer that left its fragments no free site, and 3 more layers gave no value. The 10 chances that a precursor reacts at a collision were 4.2 decades off, too high in 8, which misses, and is no better than guessing one value for all (rev-vdW-DF2 was 4.0 decades off, too high in 8, and misses). About half of those references are our estimates from the dose that saturates a face, whereas the calculation is for its best site. The 12 chances that H₂ or CH₄ reacts at a collision with a metal were 1.6 decades off, too high in 12, which passes (rev-vdW-DF2 was 1.0 decades off, too high in 10, and passes). The 43 full layers' densities were 27% off, which misses. On metals the outcome was right for 42 of 43 molecules that react on heating, and 18 of 27 that leave whole, which misses. Another 5 of its slowest cases hadn't ended. No rate was checked for a precursor of Mo, Ru or Hf, on a native oxide, or for any precursor on a layer.", "In r²SCAN+rVV10, 39 bound states moved by 0.02 eV on average (1% of the binding), and by 0.2 eV at most. The tops of 34 fastest reactions moved by 0.11 eV (11% of the barrier): four were lower by 0.1 to 0.5 eV, and three were higher, the worst by 0.8 and 1.2 eV. Once a slower reaction's top fell by 0.5 eV, which made it the fastest. Both searches share their potentials and their rules for sites, so they can miss the same path.", "Outside the rates, energies are electronic ones, extrapolated to no smearing, with no zero-point, thermal or entropy terms and no spin–orbit coupling. They hold for this slab and coverage, and the slab's size wasn't varied for this case.", "The face is one ideal slab, without steps, defects or impurities other than any that its description names, and it carries one such molecule in each cell.", "These are calculated steps on ideal slabs, and no forecast of whether or where a film grows, even where the methods agree. A rule that we built on such steps called 22 of 50 published cases of selective deposition rightly (44%), where always saying “no selectivity” gets 25."], "doubts": ["Some of these results are doubtful; see the notes after them."], "binding": {"value": {"quantity": "adsorption energy, which is negative where it binds. With its sign turned it's the barrier to desorption, if none lies in the way of adsorption", "eV": {"r²SCAN+rVV10": -1.99, "optB88-vdW": -2.1, "rev-vdW-DF2": -1.59, "RPBE": 2.53}, "agreement": "The slab's 3 methods with dispersion agree on the sign, and span 0.51 eV, or 26% of r²SCAN+rVV10's value. RPBE, without dispersion, has the opposite sign to r²SCAN+rVV10."}, "relaxed_poses_above_the_lowest_in_r²SCAN+rVV10_eV": "0.00, 0.00, 0.15, 0.15. These are the relaxations' own energies, before any search for a lower magnetic state.", "held_by": "2 bonds between its O and the face's Al, 2 bonds between its Hf and the face's Al and 2 bonds between its Hf and the face's Ni", "shortest_distances_Å": {"its O to the face's Al": 1.9, "its Hf to the face's Al": 3.12, "its Hf to the face's Ni": 3.06}, "its_most_stretched_bond": "Hf–O, by 10%", "states": {"the surface alone": {"bonded_neighbours_Å": {"Al62": "Ni55 2.48, Ni49 2.48, Ni56 2.48, Ni54 2.48, Ni39 2.56, Ni33 2.56, Al64 2.86, Al60 2.86, Al46 2.91, Al47 2.91", "Al63": "Ni50 2.48, Ni49 2.48, Ni52 2.48, Ni55 2.48, Ni36 2.56, Ni34 2.56, Al61 2.86, Al57 2.86, Al47 2.91, Al42 2.91"}, "bader_charges_e": {"Al62": 1.51, "Al63": 1.51}, "work_function_eV": 4.87, "dipole_e_Å": 0.08}, "the free molecule": {"bonded_neighbours_Å": {"Hf65": "O70 1.92, O112 1.92, O84 1.92, O98 1.92", "O84": "C81 1.41, Hf65 1.92", "O112": "C109 1.41, Hf65 1.92"}, "bader_charges_e": {"Hf65": 2.64, "O84": -1.27, "O112": -1.27}, "homo_lumo_gap_eV": {"r²SCAN+rVV10": 5.77}}, "the bound molecule": {"bonded_neighbours_Å": {"Al62": "O84 1.90, Ni56 2.50, Ni54 2.50, Ni49 2.53, Ni55 2.54, Ni33 2.80, Ni39 2.81, Al64 2.86, Al60 2.88, Al46 3.13, Hf65 3.12", "Al63": "O112 1.90, Ni52 2.50, Ni50 2.50, Ni49 2.53, Ni55 2.54, Ni36 2.80, Ni34 2.81, Al57 2.86, Al61 2.88, Al42 3.13, Hf65 3.12", "Hf65": "O70 1.91, O98 1.94, O112 2.11, O84 2.11, Ni55 3.06, Ni49 3.09, Al63 3.12, Al62 3.12", "O84": "C81 1.47, Al62 1.90, Hf65 2.11", "O112": "C109 1.47, Al63 1.90, Hf65 2.11"}, "bader_charges_e": {"Al62": 1.9, "Al63": 1.9, "Hf65": 2.51, "O84": -1.37, "O112": -1.37, "sum over the atoms from the gas": -0.56}, "work_function_eV": 3.26, "dipole_e_Å": 0.9}}, "vibrations": {"method": "r²SCAN+rVV10, harmonic, with imaginary wavenumbers written as negative", "moving_atoms": "C16H36HfO4", "zero_point_energy_less_the_reactants_eV": 0.13, "wavenumbers_per_cm": [3176, 3171, 3161, 3160, 3156, 3155, 3140, 3135, 3133, 3128, 3122, 3120, 3110, 3101, 3099, 3095, 3090, 3088, 3083, 3082, 3079, 3077, 3071, 3070, 3041, 3039, 3032, 3025, 3025, 3013, 3010, 3006, 2995, 2991, 2980, 2978, 1519, 1510, 1504, 1501, 1498, 1493, 1488, 1485, 1482, 1481, 1476, 1475, 1471, 1468, 1465, 1464, 1460, 1457, 1455, 1454, 1450, 1447, 1445, 1442, 1411, 1404, 1402, 1401, 1385, 1384, 1375, 1374, 1373, 1373, 1370, 1368, 1275, 1271, 1260, 1256, 1254, 1249, 1243, 1234, 1199, 1184, 1182, 1182, 1063, 1057, 1051, 1049, 1046, 1038, 1037, 1033, 1030, 967, 962, 959, 954, 948, 942, 939, 923, 919, 914, 912, 910, 902, 870, 858, 805, 788, 776, 763, 579, 548, 525, 524, 515, 502, 491, 478, 476, 469, 468, 466, 419, 399, 398, 390, 371, 367, 357, 349, 339, 335, 328, 318, 308, 295, 269, 264, 258, 256, 251, 247, 243, 233, 206, 204, 201, 197, 189, 179, 171, 160, 157, 151, 148, 139, 128, 118, 111, 94, 83, 82, 73, 61, 58, 46, 43, 23, -18]}, "positions_Å": "Al62 1.45 1.93 12.48; Al63 1.44 6.15 12.48; Hf65 1.42 4.04 14.79; C66 4.08 4.00 17.99; C67 4.29 4.04 16.47; C68 5.05 2.81 16.00; C69 5.04 5.30 16.08; O70 3.02 4.05 15.83; H71 5.04 4.01 18.50; H72 3.50 4.87 18.32; H73 3.54 3.10 18.29; H74 4.46 1.92 16.18; H75 6.00 2.71 16.54; H76 5.26 2.88 14.93; H77 5.17 5.34 14.99; H78 6.04 5.31 16.54; H79 4.50 6.18 16.40; C80 1.61 1.49 16.81; C81 1.33 0.94 15.41; C82 -0.10 0.48 15.29; C83 2.31 -0.20 15.18; O84 1.54 1.97 14.39; H85 1.04 2.39 17.03; H86 1.33 0.73 17.53; H87 2.67 1.71 16.93; H88 -0.39 -0.09 16.17; H89 -0.76 1.35 15.20; H90 -0.24 -0.14 14.40; H91 2.15 -0.67 14.21; H92 3.33 0.18 15.20; H93 2.19 -0.95 15.96; C94 -1.47 2.81 17.57; C95 -1.39 4.03 16.65; C96 -2.52 4.01 15.63; C97 -1.50 5.27 17.53; O98 -0.15 4.04 15.92; H99 -2.42 2.83 18.10; H100 -1.40 1.88 17.02; H101 -0.67 2.84 18.31; H102 -2.45 3.12 14.99; H103 -2.48 4.88 14.98; H104 -3.49 3.99 16.13; H105 -2.47 5.25 18.05; H106 -0.72 5.29 18.29; H107 -1.45 6.19 16.96; C108 -0.09 7.62 15.29; C109 1.34 7.14 15.41; C110 1.59 6.58 16.81; C111 2.33 8.26 15.19; O112 1.53 6.11 14.39; H113 -0.38 8.18 16.17; H114 -0.22 8.25 14.40; H115 -0.76 6.76 15.18; H116 1.33 7.36 17.54; H117 2.64 6.33 16.94; H118 0.99 5.70 17.03; H119 2.21 9.02 15.96; H120 2.20 8.72 14.21; H121 3.34 7.86 15.23"}, "reactions": [{"sort": "scission of one of its C–H bonds", "equation": "Hf(OtBu)₄ → C₁₆H₃₅HfO₄* + H*, by C–H scission", "reacting_bonds": {"where_the_path's_search_began": "at a C bonded to one C and three H, with the molecule's H brought to an Al atom bonded to six Ni, and its C to an Al atom bonded to six Ni", "bonds_to_break": ["C83–H91"], "pairs_that_the_search_drew_together": ["H91–Al59", "C83–Al62"]}, "outcome": "One saddle was found on the path.", "doubts": ["Some of these results are doubtful; see the notes after them."], "values": [{"quantity": "barrier, from the bound molecule to the highest saddle", "eV": {"r²SCAN+rVV10": 0.9, "optB88-vdW": 1.12, "rev-vdW-DF2": 0.97, "RPBE": 1.1}, "agreement": "The slab's 3 methods with dispersion span 0.22 eV, or 24% of r²SCAN+rVV10's value."}, {"quantity": "energy of the highest saddle, from the reactants apart", "eV": {"r²SCAN+rVV10": -1.09, "optB88-vdW": -0.98, "rev-vdW-DF2": -0.61, "RPBE": 3.63}, "agreement": "The slab's 3 methods with dispersion agree on the sign, and span 0.48 eV, or 44% of r²SCAN+rVV10's value. RPBE, without dispersion, has the opposite sign to r²SCAN+rVV10."}, {"quantity": "reaction energy with all the products on the surface, from the reactants apart", "eV": {"r²SCAN+rVV10": -1.38, "optB88-vdW": -1.27, "rev-vdW-DF2": -0.87, "RPBE": 3.43}, "agreement": "The slab's 3 methods with dispersion agree on the sign, and span 0.51 eV, or 37% of r²SCAN+rVV10's value. RPBE, without dispersion, has the opposite sign to r²SCAN+rVV10."}], "states": [{"state": "the path's start", "is": "a minimum", "energy_eV": -1.99, "lengths_Å": {"C83–H91": 1.09, "H91–Al59": 2.63, "C83–Al62": 3.53}, "bonded_neighbours_Å": {"Al59": "Ni51 2.46, Ni53 2.47, Ni54 2.49, Ni56 2.50, Ni38 2.51, Ni40 2.52, Al43 2.83, Al46 2.85, Al57 2.85, Al61 2.90", "Al62": "O84 1.91, Ni56 2.50, Ni54 2.50, Ni49 2.53, Ni55 2.53, Ni33 2.79, Ni39 2.81, Al64 2.85, Al60 2.88, Al46 3.12, Hf65 3.13", "C83": "H92 1.09, H91 1.09, H93 1.09, C81 1.51", "H91": "C83 1.09"}, "bader_charges_e": {"Al59": 1.55, "Al62": 1.9, "C83": 0.01, "H91": -0.01, "sum over the atoms from the gas": -0.55}, "work_function_eV": 3.27, "dipole_e_Å": 0.89, "other_bonds_since_the_reactants": "Ni49–Hf65, Ni55–Hf65, Al62–Hf65, Al62–O84, Al63–Hf65 and Al63–O112 formed"}, {"state": "the saddle", "is": "a saddle", "energy_eV": -1.09, "lengths_Å": {"C83–H91": 1.57, "H91–Al59": 2.12, "C83–Al62": 3.19}, "imaginary_wavenumber_per_cm": 961, "bonded_neighbours_Å": {"Al59": "Ni51 2.39, Ni53 2.42, Ni38 2.46, Ni40 2.47, Ni56 2.50, Ni54 2.53, Al43 2.76, Al57 2.83, Al46 2.89, Al61 2.96", "Al62": "O84 1.89, Ni55 2.45, Ni49 2.47, Ni56 2.56, Ni54 2.56, Ni33 2.59, Ni39 2.63, Al60 2.85, Al64 2.88, Al47 3.02, Al46 3.06, Hf65 3.14", "C83": "H92 1.08, H93 1.09, C81 1.52, Ni56 2.15", "H91": "Ni56 1.55"}, "bader_charges_e": {"Al59": 1.68, "Al62": 1.94, "C83": -0.19, "H91": -0.19, "sum over the atoms from the gas": -0.87}, "work_function_eV": 3.16, "dipole_e_Å": 0.95, "other_bonds_since_the_reactants": "Ni49–Hf65, Ni55–Hf65, Ni56–C83, Ni56–H91, Al62–Hf65, Al62–O84, Al63–Hf65 and Al63–O112 formed"}, {"state": "the path's end", "is": "a minimum", "energy_eV": -1.38, "lengths_Å": {"C83–H91": 2.26, "H91–Al59": 2.02, "C83–Al62": 3.24}, "bonded_neighbours_Å": {"Al59": "H91 2.02, Ni51 2.41, Ni53 2.43, Ni40 2.48, Ni38 2.48, Ni56 2.51, Ni54 2.59, Al43 2.79, Al57 2.84, Al46 2.89, Al61 2.96", "Al62": "O84 1.87, Ni55 2.46, Ni49 2.48, Ni56 2.59, Ni54 2.59, Ni33 2.59, Ni39 2.64, Al60 2.86, Al64 2.88, Al46 3.04, Al47 3.05, Hf65 3.15", "C83": "H92 1.08, H93 1.10, C81 1.53, Ni56 2.02", "H91": "Ni56 1.60, Ni54 1.61, Al59 2.02"}, "bader_charges_e": {"Al59": 1.68, "Al62": 1.97, "C83": -0.18, "H91": -0.45, "sum over the atoms from the gas": -1.23}, "work_function_eV": 3.27, "dipole_e_Å": 0.9, "other_bonds_since_the_reactants": "Ni49–Hf65, Ni54–H91, Ni55–Hf65, Ni56–C83, Ni56–H91, Al62–Hf65, Al62–O84, Al63–Hf65 and 1 more formed"}], "vibrations_at_its_top": {"method": "r²SCAN+rVV10, harmonic, with imaginary wavenumbers written as negative", "moving_atoms": "C16H36HfNiO4", "zero_point_energy_less_the_reactants_eV": -0.04, "wavenumbers_per_cm": [3180, 3169, 3161, 3146, 3140, 3140, 3139, 3134, 3127, 3110, 3109, 3106, 3105, 3097, 3096, 3093, 3090, 3089, 3087, 3083, 3082, 3077, 3068, 3043, 3030, 3029, 3026, 3021, 3019, 3014, 3009, 3006, 2998, 2963, 2943, 1655, 1518, 1504, 1501, 1498, 1491, 1488, 1486, 1485, 1482, 1479, 1477, 1473, 1470, 1469, 1466, 1461, 1460, 1456, 1455, 1449, 1447, 1444, 1428, 1404, 1404, 1401, 1396, 1383, 1378, 1375, 1374, 1374, 1373, 1371, 1266, 1266, 1260, 1252, 1250, 1246, 1235, 1224, 1200, 1186, 1180, 1168, 1083, 1063, 1053, 1051, 1046, 1041, 1037, 1034, 1033, 994, 982, 964, 961, 954, 945, 939, 933, 924, 919, 917, 912, 902, 882, 860, 812, 806, 789, 772, 754, 660, 611, 561, 527, 526, 521, 503, 490, 481, 474, 470, 468, 465, 437, 422, 403, 392, 379, 373, 358, 347, 344, 326, 314, 302, 292, 285, 281, 278, 273, 261, 255, 253, 250, 236, 233, 222, 214, 208, 201, 185, 180, 166, 163, 157, 153, 148, 145, 138, 129, 118, 110, 102, 85, 82, 73, 67, 61, 50, 48, 40, 21, -966]}, "positions_Å": {"the saddle": "Ni56 -2.90 7.99 12.12; Al59 -4.34 5.95 12.00; Al62 -4.29 10.13 12.30; Al63 -4.25 14.24 12.53; Hf65 -4.13 12.07 14.76; C66 -1.40 11.61 17.85; C67 -1.23 12.00 16.38; C68 -0.38 11.00 15.62; C69 -0.58 13.37 16.26; O70 -2.52 12.04 15.78; H71 -0.44 11.67 18.37; H72 -2.09 12.30 18.34; H73 -1.79 10.60 17.95; H74 -0.94 10.10 15.39; H75 0.50 10.71 16.20; H76 -0.04 11.42 14.67; H77 -0.63 13.70 15.23; H78 0.47 13.31 16.55; H79 -1.06 14.11 16.90; C80 -3.54 9.11 16.35; C81 -4.12 8.84 14.96; C82 -5.56 8.39 15.11; C83 -3.23 7.83 14.24; O84 -4.11 10.06 14.17; H85 -4.14 9.84 16.89; H86 -3.55 8.17 16.92; H87 -2.52 9.46 16.28; H88 -5.66 7.71 15.95; H89 -6.19 9.27 15.27; H90 -5.93 7.90 14.20; H91 -4.18 7.82 12.99; H92 -2.19 8.08 14.41; H93 -3.42 6.82 14.61; C94 -6.74 10.62 17.68; C95 -6.83 11.83 16.74; C96 -7.98 11.69 15.76; C97 -7.05 13.07 17.61; O98 -5.62 11.93 15.99; H99 -7.64 10.57 18.30; H100 -6.64 9.69 17.14; H101 -5.88 10.73 18.35; H102 -7.86 10.81 15.13; H103 -8.03 12.55 15.10; H104 -8.93 11.60 16.29; H105 -8.00 12.97 18.13; H106 -6.26 13.18 18.35; H107 -7.09 13.98 17.01; C108 -5.73 15.66 15.38; C109 -4.30 15.16 15.50; C110 -4.05 14.55 16.88; C111 -3.29 16.26 15.30; O112 -4.13 14.15 14.44; H113 -6.00 16.27 16.24; H114 -5.84 16.24 14.46; H115 -6.41 14.80 15.32; H116 -4.29 15.30 17.63; H117 -3.01 14.27 16.99; H118 -4.66 13.68 17.06; H119 -3.39 17.00 16.09; H120 -3.42 16.77 14.34; H121 -2.28 15.85 15.32", "the path's end": "Ni54 -5.83 8.07 11.89; Ni56 -2.82 7.97 12.19; Al59 -4.32 5.97 12.03; Al62 -4.29 10.10 12.30; Al63 -4.23 14.22 12.55; Hf65 -3.97 12.04 14.77; C66 -1.25 11.59 17.85; C67 -1.07 11.96 16.38; C68 -0.20 10.96 15.63; C69 -0.41 13.33 16.26; O70 -2.35 12.01 15.76; H71 -0.29 11.65 18.37; H72 -1.94 12.28 18.33; H73 -1.63 10.57 17.96; H74 -0.77 10.06 15.40; H75 0.67 10.67 16.23; H76 0.14 11.38 14.69; H77 -0.46 13.65 15.22; H78 0.65 13.26 16.54; H79 -0.88 14.08 16.89; C80 -3.35 9.12 16.32; C81 -3.87 8.80 14.92; C82 -5.25 8.21 15.08; C83 -2.84 7.92 14.21; O84 -4.02 10.04 14.16; H85 -4.03 9.78 16.86; H86 -3.26 8.18 16.88; H87 -2.37 9.58 16.28; H88 -5.26 7.50 15.91; H89 -5.95 9.01 15.30; H90 -5.62 7.70 14.18; H91 -4.37 7.92 12.56; H92 -1.85 8.26 14.52; H93 -2.95 6.89 14.58; C94 -6.57 10.57 17.66; C95 -6.67 11.78 16.73; C96 -7.81 11.61 15.73; C97 -6.93 13.02 17.59; O98 -5.46 11.91 16.00; H99 -7.48 10.48 18.26; H100 -6.44 9.64 17.10; H101 -5.73 10.69 18.34; H102 -7.64 10.74 15.09; H103 -7.87 12.48 15.07; H104 -8.76 11.49 16.24; H105 -7.89 12.90 18.10; H106 -6.16 13.15 18.34; H107 -6.99 13.92 16.98; C108 -5.50 15.67 15.42; C109 -4.10 15.12 15.51; C110 -3.86 14.50 16.89; C111 -3.04 16.17 15.28; O112 -4.00 14.11 14.44; H113 -5.73 16.30 16.28; H114 -5.60 16.26 14.50; H115 -6.21 14.85 15.38; H116 -4.03 15.27 17.64; H117 -2.83 14.15 16.98; H118 -4.53 13.67 17.09; H119 -3.09 16.92 16.08; H120 -3.17 16.68 14.32; H121 -2.05 15.72 15.29"}, "notes_on_the_results": {"doubts": ["In the saddle the molecule comes within 2.1 Å of its periodic image, so the values are those of a crowded layer."]}}, {"sort": "scission of its Hf–OtBu bond", "equation": "Hf(OtBu)₄ → Hf(OtBu)₃* + OtBu*", "outcome": "All the structures that it had calculated, on any proposed path, were then linked to their near neighbours. The top that is given is the highest structure on the lowest such chain from the whole molecule to a product of this sort, perhaps at another site. That product is the one given on the surface. Any doubts or notes on a saddle or a path are the first search's.", "doubts": ["Its top is the highest structure on the lowest way through all that DFT's search calculated, and may be no true saddle.", "Some of these results are doubtful; see the notes after them."], "values": [{"quantity": "barrier, from the bound molecule to the approximate top", "eV": {"r²SCAN+rVV10": 1.26, "optB88-vdW": 1.35, "rev-vdW-DF2": 1.26, "RPBE": 1.24}, "agreement": "The slab's 3 methods with dispersion span 0.09 eV, or 7% of r²SCAN+rVV10's value."}, {"quantity": "energy of the approximate top, from the reactants apart", "eV": {"r²SCAN+rVV10": -0.72, "optB88-vdW": -0.75, "rev-vdW-DF2": -0.32, "RPBE": 3.77}, "agreement": "The slab's 3 methods with dispersion agree on the sign, and span 0.43 eV, or 60% of r²SCAN+rVV10's value. RPBE, without dispersion, has the opposite sign to r²SCAN+rVV10."}, {"quantity": "reaction energy with all the products on the surface, from the reactants apart", "eV": {"r²SCAN+rVV10": -1.46, "optB88-vdW": -1.46, "rev-vdW-DF2": -0.98, "RPBE": 3.15}, "agreement": "The slab's 3 methods with dispersion agree on the sign, and span 0.48 eV, or 33% of r²SCAN+rVV10's value. RPBE, without dispersion, has the opposite sign to r²SCAN+rVV10."}], "states": [{"state": "the approximate top", "lengths_Å": {"Hf65–O84": 4.36, "Hf65–Al62": 3.35, "O84–Al62": 2.14}, "bonded_neighbours_Å": {"Al62": "O84 2.14, Ni55 2.49, Ni49 2.49, Ni39 2.55, Ni33 2.55, Ni54 2.55, Ni56 2.56, Al46 2.85, Al60 2.91, Al64 2.91, Al47 3.04, Hf65 3.35", "Hf65": "O70 1.91, O98 1.93, O112 2.02, Ni49 2.73, Ni55 3.05, Al63 3.01, Al62 3.35", "O84": "C81 1.47, Al62 2.14, Al59 2.36, Ni56 2.14, Ni54 2.16"}, "bader_charges_e": {"Al62": 1.58, "Hf65": 2.36, "O84": -1.3}, "work_function_eV": 2.93, "dipole_e_Å": 1.07}, {"state": "the products together on the surface", "bonded_neighbours_Å": {"Al62": "Ni49 2.42, Ni55 2.43, Ni39 2.48, Ni33 2.48, Ni54 2.50, Ni56 2.53, Al64 2.84, Al60 2.85, Al46 2.86, Al47 2.87, Hf65 3.20", "Hf65": "O70 1.91, O98 1.92, O112 2.03, Ni49 2.75, Ni55 3.05, Al63 3.05, Al62 3.20", "O84": "C81 1.44, Al59 1.79, Ni54 2.17"}, "bader_charges_e": {"Al62": 1.49, "Hf65": 2.36, "O84": -1.35}, "work_function_eV": 3.01, "dipole_e_Å": 1.03}], "notes_on_the_results": {"doubts": ["In the saddle the molecule comes within 2.2 Å of its periodic image, so the values are those of a crowded layer.", "At the saddle none of the step's own bonds is clearly forming or breaking: each is either well beyond a bond's length or little changed by the unstable mode, in which O84 moves most. So it's either a very loose saddle or that of another motion on the way, such as a group's turning. Values that rest on it are this path's, and a better path may lie lower."]}}], "rates": {"about": "Rates are by transition-state theory, from each named method's energies on r²SCAN+rVV10's structures, with a value for each temperature. The spread is the range of the methods' logarithms. rev-vdW-DF2 and optB88-vdW are close kin, so their agreement shows little. Gases are ideal, with their translation, rigid rotation, symmetry number and spin. Calculated vibrations are r²SCAN+rVV10's harmonic ones, of the whole molecule and of the surface's light atoms that it engages. A small imaginary one counts as real, and any under 50 cm⁻¹ is raised to that. Every site is taken to cover 0.2 nm², to match the calculated one, to ignore its neighbours and to trap each molecule that strikes it while it's empty. Desorption follows from that by detailed balance. “At once” marks a constant over kT/h, about 10¹³ s⁻¹, where this theory fails and no spread is given. A reaction's rate is how fast an unreacted site is converted for good, if that were its only reaction. A product can fall back until its by-product leaves, or until a further step uses it up, which is assumed to take a second. Only the time that a site spends unreacted is counted, so a rate can exceed that step's. An H atom that splits off an arriving molecule on a metal is assumed not to return. The rate includes the wait for a molecule, so it can't exceed the collisions, and methods that all reach that limit may still differ on the barrier. Tunnelling, other conformers and a weakly bound molecule's free gliding are left out, so the spread isn't the whole error. These are single steps on an ideal face, and not rates of growth.", "celsius": [150, 250, 350, 450], "gas_pressure_Pa": 10, "log10_collisions_with_a_site_per_second": [4.1, 4.0, 4.0, 4.0], "the_whole_molecule": {"vibrations": "calculated", "entropy_of_adsorption_J_per_mol_K_at_250_C_and_1_bar": -313, "desorption": {"log10_prefactor_per_second_at_250_C": 24.2, "arrhenius_activation_energy_eV_at_250_C": {"r²SCAN+rVV10": 1.87, "rev-vdW-DF2": 1.47, "optB88-vdW": 1.98}, "log10_rate_constant_per_second": {"r²SCAN+rVV10": [1.9, 6.2, 9.0, 11.1], "rev-vdW-DF2": [6.7, 10.0, 12.3, "at once"], "optB88-vdW": [0.5, 5.1, 8.1, 10.3], "spread": [6.2, 4.9, 4.2, null]}}, "log10_share_of_sites_taken_if_it_did_not_react": {"r²SCAN+rVV10": [0.0, -2.1, -5.0, -7.1], "rev-vdW-DF2": [-2.6, -6.0, -8.3, -9.9], "optB88-vdW": [0.0, -1.1, -4.1, -6.3], "spread": [2.6, 4.9, 4.2, 3.6]}}, "reactions": [{"equation": "Hf(OtBu)₄ → C₁₆H₃₅HfO₄* + H*, by C–H scission", "note": "By r²SCAN+rVV10 at 150 °C its H could return within a second, so its rate holds only if that H is carried off.", "vibrations": "calculated", "over_its_transition_state_from_the_bound_molecule": {"log10_prefactor_per_second_at_250_C": 12.7, "arrhenius_activation_energy_eV_at_250_C": {"r²SCAN+rVV10": 0.74, "rev-vdW-DF2": 0.82, "optB88-vdW": 0.96}, "log10_rate_constant_per_second": {"r²SCAN+rVV10": [3.9, 5.6, 6.7, 7.6], "rev-vdW-DF2": [3.0, 4.9, 6.1, 7.1], "optB88-vdW": [1.3, 3.5, 5.0, 6.0], "spread": [2.6, 2.1, 1.7, 1.6]}}, "log10_reverse_rate_constant_per_second": {"r²SCAN+rVV10": [10.0, 10.6, 11.0, 11.3], "rev-vdW-DF2": [10.3, 10.9, 11.2, 11.5], "optB88-vdW": [10.0, 10.6, 11.0, 11.3], "spread": [0.3, 0.3, 0.2, 0.2]}, "log10_chance_that_a_colliding_molecule_reacts_before_it_leaves": {"r²SCAN+rVV10": [0.0, -0.7, -2.3, -3.5], "rev-vdW-DF2": [-3.7, -5.2, -6.2, -6.8], "optB88-vdW": [-0.1, -1.6, -3.2, -4.2], "spread": [3.7, 4.5, 3.9, 3.3]}, "log10_rate_per_site_per_second_if_it_were_the_only_reaction": {"r²SCAN+rVV10": [3.7, 3.3, 1.7, 0.4], "rev-vdW-DF2": [0.4, -1.1, -2.2, -2.9], "optB88-vdW": [1.3, 2.4, 0.8, -0.3], "spread": [3.3, 4.4, 3.9, 3.3]}}, {"equation": "Hf(OtBu)₄ → Hf(OtBu)₃* + OtBu*", "note": "An approximate top stands in for its transition state, so its rate is rough. By r²SCAN+rVV10 at 150 °C its product mostly falls back, so its rate rests on the assumed further step, and would be higher if that is quicker, as when its parts move apart on the metal or one of them desorbs.", "vibrations": "calculated", "over_its_transition_state_from_the_bound_molecule": {"log10_prefactor_per_second_at_250_C": 13.0, "log10_rate_constant_per_second": {"r²SCAN+rVV10": [-1.8, 1.0, 2.9, 4.3], "rev-vdW-DF2": [-1.8, 1.0, 2.9, 4.3], "optB88-vdW": [-2.8, 0.2, 2.2, 3.7], "spread": [1.0, 0.8, 0.7, 0.6]}}, "log10_rate_per_site_per_second_if_it_were_the_only_reaction": {"r²SCAN+rVV10": [-6.2, -7.1, -9.2, -10.7], "rev-vdW-DF2": [-9.7, -11.7, -13.0, -14.0], "optB88-vdW": [-7.6, -7.2, -9.2, -10.7], "spread": [3.5, 4.6, 3.8, 3.3]}}]}, "notes_on_the_results": {"doubts": ["The bound molecule comes within 2.0 Å of its periodic image, so its energy includes that contact."]}, "run_times": ["placing of the adsorbate's starts, by geometry alone: 12 s on 4 vCPUs (Intel Xeon).", "relaxations with a learned potential, and not DFT, 2 runs (121 atoms): 2 to 58 s each on one shared H100.", "anneals by molecular dynamics, and relaxations with a learned potential, and not DFT, 3 runs (121 atoms): 33 to 58 s each on one shared H100.", "search for poses with the learned potential PET-MAD-S 1.6.0 and D3 (121 atoms): 1,630 s on 16 vCPUs (Intel Xeon).", "r²SCAN+rVV10 relaxation, with the learned potential PET-MAD choosing the steps, 8 runs (64 to 121 atoms): 127 to 431 s each on 16 vCPUs (AMD EPYC, Intel Xeon).", "r²SCAN+rVV10 single point, with a search for lower electronic states, 12 runs (64 to 121 atoms): 430 to 1,471 s each on 16 vCPUs (AMD EPYC, Intel Xeon).", "r²SCAN+rVV10 relaxation of a molecule in the DFT code, with the learned potential PET-MAD choosing the steps (57 atoms): 172 s on 16 vCPUs (AMD EPYC).", "r²SCAN+rVV10 single point of a molecule in the DFT code, with a search for lower electronic states (57 atoms): 72 s on 16 vCPUs (AMD EPYC).", "search for the step's paths with the learned potential PET-MAD and D3(BJ), 2 runs (121 atoms): 2,454 to 4,351 s each on 16 vCPUs (AMD EPYC, Intel Xeon).", "r²SCAN+rVV10 search for saddles and their ends in the DFT code, with the learned potential PET-MAD choosing the steps, 2 runs (121 atoms): 4,058 to 4,114 s each on 32 vCPUs (Intel Xeon).", "rev-vdW-DF2 single point of a molecule in the DFT code, with a search for lower electronic states (57 atoms): 38 s on 16 vCPUs (AMD EPYC).", "optB88-vdW single point of a molecule in the DFT code, with a search for lower electronic states (57 atoms): 37 s on 16 vCPUs (AMD EPYC).", "RPBE single point of a molecule in the DFT code, with a search for lower electronic states (57 atoms): 27 s on 16 vCPUs (AMD EPYC).", "rev-vdW-DF2 single point, with a search for lower electronic states, 4 runs (64 to 121 atoms): 242 to 611 s each on 16 vCPUs (AMD EPYC, Intel Xeon).", "optB88-vdW single point, with a search for lower electronic states, 4 runs (64 to 121 atoms): 238 to 390 s each on 16 vCPUs (AMD EPYC, Intel Xeon).", "RPBE single point, with a search for lower electronic states, 4 runs (64 to 121 atoms): 229 to 425 s each on 16 vCPUs (AMD EPYC, Intel Xeon).", "rev-vdW-DF2 single points on 3 structures in the DFT code, with a search for lower electronic states, 2 runs (121 atoms): 1,119 to 1,688 s each on 16 vCPUs (AMD EPYC).", "optB88-vdW single points on 3 structures in the DFT code, with a search for lower electronic states, 2 runs (121 atoms): 1,216 to 1,926 s each on 16 vCPUs (AMD EPYC, Intel Xeon).", "RPBE single points on 3 structures in the DFT code, with a search for lower electronic states, 2 runs (121 atoms): 706 to 1,576 s each on 16 vCPUs (AMD EPYC).", "r²SCAN+rVV10 force constants by finite differences in the DFT code, 34 runs (57 to 121 atoms): 157 to 6,907 s each on 16 vCPUs (AMD EPYC, Intel Xeon)."]}